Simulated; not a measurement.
{"property": "core-level binding energies and their shifts (XPS)", "surface": "hydroxylated monoclinic HfO₂(-111), with 2.3 terminal OH and 2.3 bridging OH per nm²", "species": "Hf(OiPr)4 (tetraisopropoxohafnium), adsorbed whole. 2 of its O are each bonded to 1 Hf of the surface; its Hf is bonded to 2 O of the surface.", "structure_from": "r²SCAN+rVV10 in our DFT code relaxed it, after a search with a learned potential. It's the lowest structure found in which the adsorbate stays whole, and its reactions, which may lead lower, weren't searched for. In that functional it lies at -4.26 eV from the clean slab and the free adsorbate.", "series": ["Core levels after adsorption of compounds of Hf on hydroxylated monoclinic HfO₂(-111), with 2.3 terminal OH and 2.3 bridging OH per nm², changing the ligands", "Core levels after adsorption of Hf(OiPr)4 on hydroxylated crystalline oxides, changing the oxide", "Core levels after adsorption of Hf(OiPr)4 on the metals, nitrides and oxides that meet in selective deposition, changing the surface"], "slab": "The slab was cut from the bulk crystal, with 3 trilayers, of which the lowest is held. Water was split on it, at places that were sought with the learned potential PET-MAD and ranked in r²SCAN+rVV10. Its back has the same ending, which is held too. Its pattern was then repeated in a wider cell. Here its cell has 44 H, 108 O, 49 Hf and 12 C in all, on 1.75 nm², which makes 0.57 of the added species per nm². A terminal OH can lean over to bridge two Hf at almost no change of energy, so an adsorbate can move it. On the like face of ZrO₂ every OH is bridging.", "definition": "A binding energy is the energy that takes one electron out of that atom's core shell, with the other electrons relaxed and the nuclei held, as in the main line of an X-ray photoelectron spectrum (XPS). It counts from the clean face's vacuum level, with the substrate's own lines held where they are on the clean face, as spectra are aligned in practice. A measured spectrum counts from the sample's Fermi level, and so lies several eV lower, so it's the distances between the lines here, the substrate's included, that compare with one. A shift is this line less the other, so that a positive one is a higher binding energy. Its initial-state part is the change in the depth of the shell's Kohn–Sham level without a hole, and its final-state part is the rest, which is negative where the hole is better screened. Satellites, multiplets and vibrations are left out.", "method": "Plane-wave PAW DFT in VASP 6.6.1, in r²SCAN, HSE06 and PBEsol, all on that one structure, with a cutoff of 450 eV, real-space projectors, Gaussian smearing of 0.05 eV, the Γ point, and the Coulomb kernel cut off across the vacuum. The PAW files are H, O, Hf_sv_GW and C. Each energy is the difference of two self-consistent total energies, with and without the hole (ΔSCF). The hole is spherical and has no spin, and the rest of the core is frozen. The runs have no spin. The electron leaves the slab. Our own classical correction turns the thin slab, with a hole in every cell, into a thick solid with one hole. It treats the hole as a charge in a layered dielectric (after Komsa and Pasquarello, Phys. Rev. Lett. 110, 095505, 2013), whose permittivity is the slab's own answer to a field in r²SCAN. With a hole the bands' fillings are held, with few or no empty bands, so VASP's warnings of too few bands and of their order are expected. The energy is minimised until a step gains under 3 meV, or for at most 16 steps (twice, if those still gain over 30), in PBEsol from the ground state's orbitals, and then in each other functional from the last one's. That aims at the state which grows out of the ground state, though where the hole pulls an empty level down, electrons can drift into it. Charges are Bader's, from critic2, and count the hole's own. They're only a rough guide to a shift, since a hole makes its atom's basin swell, and the border between two atoms of one element moves easily. So a species' gain of Bader electrons overstates what the hole draws from the slab, most of all where its atom is bonded to the surface. A bond here is a distance within about 0.4 Å of the sum of two covalent radii.", "scale": "The calculation gives only differences, so each functional is made to match one measured line of each element, which no shift depends on: Hf 4f7/2 at 14.2 eV from the Fermi level in hafnium (as given by the X-Ray Data Booklet), with HSE06 made to match r²SCAN on HfCl4 gas instead; O 1s at 539.9 eV in H2O gas (as given by Ozaki et al., 2016); C 1s at 290.84 eV in CH4 gas (as given by Wang and Chong, 2025). ", "known_errors": "Our lab check was on OH, water and small molecules on oxides, half of them on TiO₂. r²SCAN missed 14 measured shifts between two lines of one element in one sample by 0.30 eV on average, or 11% of their mean size (HSE06 by 0.31 eV and PBEsol by 0.29 eV), and by 1.1 at most, and had the right sign in 14 of the 14 of 0.2 eV or more. It missed 4 distances between lines of unlike elements by 0.34 eV on average, or 0.16% (HSE06 by 0.26 eV and PBEsol by 0.53 eV), and by 0.5 at most. That met our own marks. It had no case like this one, with such a species on this sort of substrate, so these values' errors may be larger. A transition metal's own line in a compound is less sure: r²SCAN missed 6 measured shifts of Ti, Cr, Fe and Co between gases by 0.45 eV on average, or 18% (HSE06 by 0.30 eV). The scale of Hf is set in a metallic crystal, and carries over to other materials less well. On such scales r²SCAN's binding energies of gases were off from measurements by -0.1 to +0.1 eV for Sn, -1.2 to -0.3 eV for Ti, -1.1 to -0.3 eV for Cr, +0.3 to +0.4 eV for Fe and +0.2 to +0.9 eV for Co (at most 0.3%), and no other element was tested. A distance between such a line and another element's has that error too, and shifts between like compounds should be surer. On the molecules by which we chose the PAW files, r²SCAN's shifts differed on average from those of all-electron PySCF, whose whole core relaxes, by 0.04 eV for Hf (2%; 3 molecules; 0.25 eV in the final-state part alone), 0.03 eV for O (2%; 8 molecules; 0.05 eV in the final-state part alone) and 0.05 eV for C (1%; 10 molecules; 0.03 eV in the final-state part alone). In tests on a few insulators and semiconductors, a line moved by 0.03 eV on average and 0.16 at most with the holes twice as far apart, at the same coverage (21 holes, in PBEsol); by 0.03 eV on average and 0.10 at most with a thicker slab (9 holes, in PBEsol); by 0.01 eV on average and 0.08 at most with a finer k-mesh (15 holes, in PBEsol); by 0.03 eV on average and 0.13 at most with a cutoff of 600 eV and exact projectors (9 holes, in r²SCAN). Between our thin slabs of one compound, the distance of the substrate's own lines from each other varies by up to about 0.4 eV (0.7 in SrTiO₃). No shift of a surface species from a free molecule was checked against measurements, and such a one also has the error of the face's vacuum level. The lines are for this coverage, and include the field of the species in the other cells. In three PBEsol tests outside metals, a quarter of the coverage moved a line by 0.14 to 0.37 eV, or 14 to 27% of the species' change to the vacuum level. A line also depends on its structure: bonds 0.02 Å shorter moved one molecule's Hf 4f by 0.22 eV.", "substrate": {"about": "Its own lines are of a hole on one atom near the clean slab's middle, which is only 5 Å under its outermost atoms, moved by their initial-state shifts to the mean of that element's atoms there.", "binding_energy_eV": {"Hf 4f7/2": {"r²SCAN": 21.33, "HSE06": 21.31, "PBEsol": 20.97}, "O 1s": {"r²SCAN": 535.2, "HSE06": 535.2, "PBEsol": 535.35}}, "standard_deviation_of_those_atoms'_levels_in_r²SCAN_eV": {"Hf": 0.05, "O": 0.21}, "electronic_permittivity_in_the_slab's_middle_in_r²SCAN": 4.5, "change_of_the_vacuum_level_from_the_clean_face's_in_r²SCAN_eV": -0.5}, "lines": [{"line": "Hf 4f7/2", "atom": "Hf1", "which_is": "Hf in Hf(OiPr)4, bonded to 4 O, and to 2 O of the surface", "atoms_like_it_with_itself": 1, "bond_lengths_ang": {"O": [1.92, 1.96, 2.09, 2.11], "surface O": [2.23, 2.27]}, "height_over_the_clean_face's_outermost_heavy_atom_ang": 1.0, "binding_energy_eV": {"r²SCAN": 21.1, "HSE06": 21.1, "PBEsol": 20.74}, "shifts": [{"from": "the substrate's own line", "eV": {"r²SCAN": -0.23, "HSE06": -0.21, "PBEsol": -0.23}, "initial-state_part_in_r²SCAN_eV": -0.52, "final-state_part_in_r²SCAN_eV": 0.29}, {"from": "free Hf(OiPr)4's Hf bonded to 4 O", "eV": {"r²SCAN": -0.11, "HSE06": -0.13, "PBEsol": -0.16}, "initial-state_part_in_r²SCAN_eV": 0.93, "final-state_part_in_r²SCAN_eV": -1.04}], "in_r²SCAN": {"bader_charge_without_and_with_the_hole_e": [2.62, 2.77], "species'_gain_of_bader_electrons_with_the_hole": 0.27, "correction_for_the_hole's_images_already_included_eV": 2.25}}, {"line": "O 1s", "atom": "O2", "which_is": "O in Hf(OiPr)4, bonded to C and Hf, and to Hf of the surface", "atoms_like_it_with_itself": 2, "bond_lengths_ang": {"C": [1.45], "Hf": [2.09], "surface Hf": [2.19]}, "height_over_the_clean_face's_outermost_heavy_atom_ang": 0.4, "binding_energy_eV": {"r²SCAN": 536.25, "HSE06": 536.24, "PBEsol": 536.35}, "shifts": [{"from": "the substrate's own line", "eV": {"r²SCAN": 1.04, "HSE06": 1.05, "PBEsol": 1.0}, "initial-state_part_in_r²SCAN_eV": 0.45, "final-state_part_in_r²SCAN_eV": 0.59}, {"from": "free Hf(OiPr)4's O bonded to C and Hf", "eV": {"r²SCAN": -0.16, "HSE06": -0.15, "PBEsol": -0.18}, "initial-state_part_in_r²SCAN_eV": 0.97, "final-state_part_in_r²SCAN_eV": -1.13}], "in_r²SCAN": {"bader_charge_without_and_with_the_hole_e": [-1.24, -0.74], "species'_gain_of_bader_electrons_with_the_hole": 0.19, "range_of_the_like_atoms'_initial-state_shifts_from_this_one_eV": [0.0, 0.08], "correction_for_the_hole's_images_already_included_eV": 2.17}}, {"line": "C 1s", "atom": "C3", "which_is": "C in Hf(OiPr)4, bonded to H, O and 2 C", "atoms_like_it_with_itself": 4, "bond_lengths_ang": {"H": [1.1], "O": [1.41], "C": [1.52, 1.52]}, "height_over_the_clean_face's_outermost_heavy_atom_ang": 3.9, "binding_energy_eV": {"r²SCAN": 291.43, "HSE06": 291.47, "PBEsol": 291.46}, "shifts": [{"from": "free Hf(OiPr)4's C bonded to H, O and 2 C", "eV": {"r²SCAN": -0.35, "HSE06": -0.37, "PBEsol": -0.36}, "initial-state_part_in_r²SCAN_eV": 0.46, "final-state_part_in_r²SCAN_eV": -0.81}], "in_r²SCAN": {"bader_charge_without_and_with_the_hole_e": [0.59, -0.52], "species'_gain_of_bader_electrons_with_the_hole": 0.13, "range_of_the_like_atoms'_initial-state_shifts_from_this_one_eV": [-0.12, 0.2], "correction_for_the_hole's_images_already_included_eV": 2.51}}, {"line": "O 1s", "atom": "O4", "which_is": "O in Hf(OiPr)4, bonded to C and Hf", "atoms_like_it_with_itself": 2, "bond_lengths_ang": {"C": [1.4], "Hf": [1.92]}, "height_over_the_clean_face's_outermost_heavy_atom_ang": 2.0, "binding_energy_eV": {"r²SCAN": 535.67, "HSE06": 535.61, "PBEsol": 535.81}, "shifts": [{"from": "the substrate's own line", "eV": {"r²SCAN": 0.47, "HSE06": 0.41, "PBEsol": 0.46}, "initial-state_part_in_r²SCAN_eV": -0.27, "final-state_part_in_r²SCAN_eV": 0.74}, {"from": "free Hf(OiPr)4's O bonded to C and Hf", "eV": {"r²SCAN": -0.73, "HSE06": -0.77, "PBEsol": -0.7}, "initial-state_part_in_r²SCAN_eV": 0.26, "final-state_part_in_r²SCAN_eV": -0.99}], "in_r²SCAN": {"bader_charge_without_and_with_the_hole_e": [-1.23, -0.72], "species'_gain_of_bader_electrons_with_the_hole": 0.16, "range_of_the_like_atoms'_initial-state_shifts_from_this_one_eV": [0.0, 0.06], "correction_for_the_hole's_images_already_included_eV": 2.3}}, {"line": "C 1s", "atom": "C5", "which_is": "C in Hf(OiPr)4, bonded to 3 H and C", "atoms_like_it_with_itself": 8, "bond_lengths_ang": {"H": [1.09, 1.09, 1.09], "C": [1.52]}, "height_over_the_clean_face's_outermost_heavy_atom_ang": 1.9, "binding_energy_eV": {"r²SCAN": 289.52, "HSE06": 289.53, "PBEsol": 289.49}, "shifts": [{"from": "free Hf(OiPr)4's C bonded to 3 H and C", "eV": {"r²SCAN": -0.65, "HSE06": -0.66, "PBEsol": -0.7}, "initial-state_part_in_r²SCAN_eV": 0.39, "final-state_part_in_r²SCAN_eV": -1.04}], "in_r²SCAN": {"bader_charge_without_and_with_the_hole_e": [0.03, -1.12], "species'_gain_of_bader_electrons_with_the_hole": 0.12, "range_of_the_like_atoms'_initial-state_shifts_from_this_one_eV": [-0.19, 0.13], "correction_for_the_hole's_images_already_included_eV": 2.27}}, {"line": "Hf 4f7/2", "atom": "Hf6", "which_is": "surface Hf bonded to 6 O, and to O of the species", "atoms_like_it_with_itself": 2, "bond_lengths_ang": {"O": [2.02, 2.12, 2.15, 2.16, 2.19, 2.25], "species O": [2.14]}, "height_over_the_clean_face's_outermost_heavy_atom_ang": -1.5, "binding_energy_eV": {"r²SCAN": 21.35, "HSE06": 21.35, "PBEsol": 20.99}, "shifts": [{"from": "the substrate's own line", "eV": {"r²SCAN": 0.03, "HSE06": 0.04, "PBEsol": 0.02}, "initial-state_part_in_r²SCAN_eV": -0.05, "final-state_part_in_r²SCAN_eV": 0.08}], "in_r²SCAN": {"bader_charge_without_and_with_the_hole_e": [2.67, 2.82], "correction_for_the_hole's_images_already_included_eV": 1.99}}, {"line": "O 1s", "atom": "O7", "which_is": "surface O bonded to 3 Hf, and to Hf of the species", "atoms_like_it_with_itself": 1, "bond_lengths_ang": {"Hf": [2.2, 2.25, 2.26], "species Hf": [2.23]}, "height_over_the_clean_face's_outermost_heavy_atom_ang": -1.2, "binding_energy_eV": {"r²SCAN": 535.05, "HSE06": 535.07, "PBEsol": 535.2}, "shifts": [{"from": "the substrate's own line", "eV": {"r²SCAN": -0.16, "HSE06": -0.13, "PBEsol": -0.15}, "initial-state_part_in_r²SCAN_eV": -0.2, "final-state_part_in_r²SCAN_eV": 0.04}], "in_r²SCAN": {"bader_charge_without_and_with_the_hole_e": [-1.35, -0.82], "correction_for_the_hole's_images_already_included_eV": 2.03}}, {"line": "O 1s", "atom": "O8", "which_is": "surface O bonded to H and Hf, and to Hf of the species", "atoms_like_it_with_itself": 1, "bond_lengths_ang": {"H": [0.96], "Hf": [2.11], "species Hf": [2.27]}, "hydrogen_bonds": ["accepted from O, 2.11 Å from the H"], "height_over_the_clean_face's_outermost_heavy_atom_ang": 0.1, "binding_energy_eV": {"r²SCAN": 536.76, "HSE06": 536.75, "PBEsol": 536.75}, "shifts": [{"from": "the substrate's own line", "eV": {"r²SCAN": 1.55, "HSE06": 1.55, "PBEsol": 1.41}, "initial-state_part_in_r²SCAN_eV": 0.54, "final-state_part_in_r²SCAN_eV": 1.01}], "in_r²SCAN": {"bader_charge_without_and_with_the_hole_e": [-1.31, -0.84], "correction_for_the_hole's_images_already_included_eV": 2.11}}], "agreement_of_the_functionals": {"shifts_whose_sign_they_agree_on": 10, "shifts_whose_sign_they_disagree_on": 0, "other_shifts_within_0.1_eV_of_zero_in_one_or_more": 1, "their_mean_span": "0.05 eV, or 10% of the shifts' mean size"}, "clean_face's_top_atoms'_binding_energies_in_r²SCAN_eV": ["O bonded to H and Hf, 0.0 Å deep: 535.96", "Hf bonded to 7 O, 1.9 Å deep: 21.28", "Hf bonded to 7 O, 2.2 Å deep: 21.59", "O bonded to H and 2 Hf, 0.6 Å deep: 536.22", "O bonded to 3 Hf, 1.3 Å deep: 534.75", "O bonded to 3 Hf, 1.2 Å deep: 535.15", "Hf bonded to 6 O, 1.9 Å deep: 21.52", "O bonded to 4 Hf, 2.8 Å deep: 535.51", "O bonded to 3 Hf, 2.0 Å deep: 534.75", "O bonded to 3 Hf, 1.7 Å deep: 535.11", "O bonded to 3 Hf, 3.2 Å deep: 535.19"], "structure": {"about": "In Å, with z along the outward normal. The atoms with lines are numbered, and the rest of the species and the slab's nearest atoms follow.", "cell_ang": [[14.53, 0.0, 0.0], [-5.945, 12.018, 0.0], [0.0, 0.0, 27.0]], "atoms": ["Hf1 0.00 0.00 0.00", "O2 -0.76 -1.86 -0.58", "C3 -0.89 1.03 2.93", "O4 1.46 -0.78 0.97", "C5 0.56 3.54 0.86", "Hf6 1.84 1.37 -2.56", "O7 0.05 0.05 -2.22", "O8 -1.81 1.05 -0.90", "C -2.20 1.69 3.33", "C -0.57 -0.17 3.80", "O -0.97 0.66 1.57", "H -2.17 2.02 4.37", "H -3.02 0.98 3.22", "H -2.40 2.56 2.70", "H -0.08 1.77 3.04", "H -1.36 -0.92 3.73", "H -0.47 0.13 4.85", "H 0.37 -0.63 3.49", "C -0.44 -3.23 1.42", "C -1.37 -2.84 0.29", "C -2.70 -2.33 0.81", "H 0.52 -3.56 1.01", "H -0.88 -4.06 1.98", "H -0.28 -2.40 2.10", "H -1.53 -3.74 -0.32", "H -3.39 -2.10 0.00", "H -2.54 -1.42 1.41", "H -3.16 -3.08 1.45", "C 3.21 -2.43 0.83", "C 2.47 -1.42 1.70", "C 3.41 -0.39 2.29", "H 3.83 -1.91 0.09", "H 2.51 -3.06 0.29", "H 3.86 -3.06 1.45", "H 1.99 -1.97 2.53", "H 3.88 0.19 1.49", "H 2.87 0.30 2.95", "H 4.20 -0.87 2.87", "C 1.60 2.47 0.60", "C 3.00 3.04 0.46", "O 1.19 1.66 -0.54", "H -0.42 3.10 1.01", "H 0.51 4.23 0.02", "H 0.83 4.11 1.75", "H 1.62 1.77 1.45", "H 3.70 2.32 0.04", "H 3.37 3.32 1.45", "H 2.99 3.95 -0.15", "H -2.29 1.57 -0.25", "O 3.72 2.04 -2.92", "Hf -1.56 1.46 -2.95", "H -3.60 -0.01 -1.23", "O 2.15 -0.03 -4.12", "O 0.28 2.20 -3.77", "O 2.93 -0.28 -1.68", "Hf -0.68 -1.95 -2.77", "O 1.86 3.55 -2.29", "O 5.23 1.04 -0.99", "H 0.72 6.19 -1.28", "O -0.11 5.79 -1.67", "H 3.73 0.07 -1.21", "O -2.61 -2.70 -2.27", "O 0.86 -5.00 -1.01", "H -0.62 -5.90 -1.26", "O 4.77 -2.59 -2.19", "O -4.43 -0.30 -1.63", "O -2.18 -0.46 -3.57", "H 1.55 -5.47 -0.53", "H 2.81 6.67 -0.50", "O -3.53 2.00 -2.84", "O -0.62 -4.04 -2.93", "Hf -2.54 -4.79 -2.72"]}, "run_times": ["the ground state of a slab in VASP, in PBEsol and then r²SCAN and then HSE06, with its answer to a field (213 atoms): 7,617 s on 16 vCPUs (Intel Xeon).", "a core hole of a slab in VASP, in PBEsol and then r²SCAN and then HSE06, 8 runs (213 atoms): 5,024 to 7,426 s each on 16 vCPUs (AMD EPYC, Intel Xeon)."]}